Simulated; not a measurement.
{"formula": "PdAgSb4", "space_group": "P2_1/c", "property": "Bader charges", "method": {"name": "r²SCAN, with Bader's analysis of the density", "program": "our DFT code", "known_error": "In our tests on over 100 crystals, our DFT code's and VASP's mean charges of an element differed by 0.01 e in the median, and by about 0.3 e at most, in perchlorates, where our DFT code's match a calculation with all the electrons."}, "notes": ["A Bader charge is not an oxidation state: in a salt it's usually smaller, and in an alloy it also counts how the atoms share the space.", "Our own script averages the atoms' charges, and gives any maximum of the density on a bond between two like atoms of a non-metal or metalloid to those atoms.", "Electrons between the atoms, as in an electride, count as an atom's unless the density has a maximum there.", "The values leave out spin–orbit coupling."], "values": {"mean_charges_e": {"Pd": -0.53, "Ag": -0.23, "Sb": 0.19}, "mean_basin_volumes_Å3": {"Pd": 20.0, "Ag": 20.5, "Sb": 26.6}}, "structure": {"cell": {"a": 6.652, "b": 6.645, "c": 6.642, "beta": 90.15}, "sites": [["Pd", "2a", 0, 0, 0], ["Ag", "2d", 0.5, 0, 0.5], ["Sb", "4e", 0.1147, 0.1294, 0.3704], ["Sb", "4e", 0.3663, 0.6199, 0.3814]], "relaxed_in": "r²SCAN", "starting_structure": "a calculated one from the Alexandria database"}, "ground_state": {"method": "r²SCAN", "program": "our DFT code", "energy_above_hull_meV_per_atom": 84, "magnetic_order": "none"}, "run_times": {"this_property": ["Our DFT code, r²SCAN single point with Bader charges (12 atoms, 320 k-points): 33 s on 16 vCPUs (Intel Xeon)."]}}